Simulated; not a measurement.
{"formula": "VMo2Te4Se2", "space_group": "P3m1", "property": "relaxed structure and formation energy", "method": {"name": "r²SCAN+rVV10", "program": "dft", "known_error": "On layered crystals in our tests, it missed measured formation enthalpies by 0.08 eV per atom and volumes by 1.9% on average. Its competing phases and elements may have used any of our builds. Put on one zero, their energies agreed within 0.13 meV per atom in nine of ten, but about one magnetic run in fifty ended in another state."}, "notes": ["A learned potential took the relaxation's first steps, and DFT finished it. No distortion of lower symmetry was looked for, except any that an order of spins or orbitals brings, so the crystal may be unstable against one.", "The values with spin–orbit coupling rest on a further run, with no atom moved and the spins started along c. All the others leave it out.", "The hull is built from a list of measured and predicted phases of these elements, in the same method. Most of those were relaxed by a learned potential and then loosely by DFT, which in a few left the potential's cell as it was.", "In our tests the cohesive energies of 22 transition metals missed by 0.4 eV per atom on average, and a compound carries its elements' errors in proportion.", "A label such as Mo1 counts that element's sites, in the structure's order.", "The formation energy is relative to bcc V, bcc Mo, trigonal Te and trigonal Se.", "Our list of phases has no other structure of this formula, so none was compared.", "r²SCAN+rVV10 can give a metal moments that are too large, or that the real one lacks, and can choose the wrong order."], "caution": "Some of these results are doubtful; see the notes after them.", "values": {"formation_energy_eV_per_atom": -0.461, "energy_above_hull_meV_per_atom": 74, "cohesive_energy_eV_per_atom": 4.06, "band_gap_eV": 0.0, "states_at_fermi_level_per_eV_per_atom": 0.19, "unenhanced_sommerfeld_coefficient_mJ_per_K2_per_mol_of_atoms": 0.44, "density_g_per_cm3": 6.81, "volume_Å3_per_atom": 24.68, "magnetic_order": "ferromagnetic", "kind_of_order_is_decided_in_this_method": false, "net_moment_μB_per_formula_unit": 1.04, "formation_energy_with_spin_orbit_eV_per_atom": -0.455, "band_gap_with_spin_orbit_eV": 0.0, "states_at_fermi_level_with_spin_orbit_per_eV_per_atom": 0.16, "dimensions_of_bonding": 2, "is_polar": true, "nearest_neighbours_Å": {"V–Se": 2.53, "Mo–Te": 2.71}, "neighbours": {"V": "6 Se (3 at 2.53 and 3 at 2.54 Å) [VSe₆ trigonal prism]", "Mo1 and Mo2": "6 Te at 2.71 Å [MoTe₆ trigonal prism]", "Te1, Te2, Te3 and Te4": "3 Mo at 2.71 Å", "Se1 and Se2": "3 V at 2.53 to 2.54 Å"}, "shortest_distances_of_other_pairs_Å": {"V–V": 3.48, "Mo–Mo": 3.48}, "lowest_mixture_of_other_formulas": [{"formula": "MoTe2", "space_group": "P6_3/mmc", "share_of_atoms": 0.333, "formation_energy_eV_per_atom": -0.306, "structure_is_from": "the Materials Project"}, {"formula": "VTe2", "space_group": "Pa-3", "share_of_atoms": 0.333, "formation_energy_eV_per_atom": -0.547, "structure_is_by_analogy": true}, {"formula": "MoSe2", "space_group": "R3m", "share_of_atoms": 0.333, "formation_energy_eV_per_atom": -0.754, "structure_is_from": "the Materials Project"}], "energy_above_that_mixture_meV_per_atom": 74}, "structure": {"cell": {"a": 3.48, "c": 21.181}, "sites": [["V", "1a", 0, 0, 0], ["Mo", "1a", 0, 0, 0.347], ["Mo", "1b", "1/3", "2/3", 0.6845], ["Te", "1a", 0, 0, 0.5986], ["Te", "1a", 0, 0, 0.7704], ["Te", "1b", "1/3", "2/3", 0.2611], ["Te", "1b", "1/3", "2/3", 0.4329], ["Se", "1b", "1/3", "2/3", 0.073], ["Se", "1b", "1/3", "2/3", 0.9269]], "relaxed_in": "r²SCAN+rVV10", "before_relaxation": {"source": "a calculated one from the Alexandria database", "space_group": "P3m1", "cell": {"a": 3.489, "c": 22.644}, "sites": [["V", "1a", 0, 0, 0], ["Mo", "1a", 0, 0, 0.3466], ["Mo", "1b", "1/3", "2/3", 0.6844], ["Te", "1a", 0, 0, 0.6032], ["Te", "1a", 0, 0, 0.7656], ["Te", "1b", "1/3", "2/3", 0.2655], ["Te", "1b", "1/3", "2/3", 0.4278], ["Se", "1b", "1/3", "2/3", 0.0691], ["Se", "1b", "1/3", "2/3", 0.9309]]}}, "notes_on_the_results": {"notes": ["The states at the Fermi level are averaged over about 0.1 eV. Its bands overlap so little that this average may be what gives it most of them, so they and the Sommerfeld coefficient are only rough.", "Through its 6 Se, V shares edges with 6 V. Through its 6 Te, each Mo shares edges with 6 Mo.", "The strongest bonds, judged by their lengths, form layers, and the shortest contact between those is Te–Se at 3.88 Å.", "The magnetic order is undecided, since the lowest states are too close to rank with confidence.", "It has no gap, as the valence and conduction bands overlap, by at least 0.09 eV.", "With spin–orbit coupling it has no gap, as the valence and conduction bands, of both spins together, overlap by at least 0.11 eV. Without it there is none, as they overlap by at least 0.09 eV. The two overlaps come from different k-points, so a change in them needn't all be the coupling's.", "Its bands, in r²SCAN+rVV10, touch or overlap only slightly, and that functional can close a real gap."]}, "run_times": {"relaxation_and_ground_state": ["The learned potential PET-OMat, first guess at the structure, which DFT may not use (9 atoms): 8 s on 4 vCPUs (Intel Xeon).", "r²SCAN+rVV10 single point, 3 runs (9 atoms): from 16 s (200 k-points, light settings) to 26 s (200 k-points, spin-polarised, light settings) on 4 vCPUs (AMD EPYC), summing to 61 s.", "r²SCAN+rVV10 single point, 8 runs (spin-polarised, light settings): from 10 s (9 atoms, 288 k-points) to 97 s (36 atoms, 72 k-points) on 16 vCPUs (AMD EPYC), summing to 5.8 min.", "r²SCAN+rVV10 relaxation, 4 runs (spin-polarised): from 13 s (9 atoms, 225 k-points, 2 steps) to 62 s (18 atoms, 225 k-points, 2 steps) on 16 vCPUs (AMD EPYC), summing to 2.2 min.", "r²SCAN+rVV10 single point with band energies, 5 runs (9 atoms, 450 k-points, spin-polarised): from 18 s (bands at 18 k-points) to 96 s (bands at 350 k-points) on 16 vCPUs (AMD EPYC), summing to 3.1 min.", "r²SCAN+rVV10 single point with density of states (9 atoms, 144 k-points, 1,152-point k-mesh for the density of states, spin-polarised): 24 s on 16 vCPUs (AMD EPYC).", "r²SCAN+rVV10+SOC single point with density of states (9 atoms, 144 k-points, 1,152-point k-mesh for the density of states): 65 s on 16 vCPUs (AMD EPYC).", "r²SCAN+rVV10+SOC single point with band energies (9 atoms, 144 k-points, bands at 15 k-points): 27 s on 16 vCPUs (AMD EPYC).", "Together these used 3.6 vCPU-hours."]}}